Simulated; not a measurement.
{"formula": "C3H10Mn2N2Se2", "space_group": "Cmc2_1", "property": "lattice thermal conductivity", "of": {"temperature_K": 600}, "method": {"name": "the phonons' Boltzmann equation with three-phonon, four-phonon and isotope scattering but none by spins, and wave-like tunnelling between branches, on forces from r²SCAN+rVV10", "program": "The DFT code, phono3py 4.13 and FourPhonon 1.3, with our own scripts for the force constants", "known_error": "In our tests near 300 K, some in PBEsol, crystals that were too anharmonic for this method or had imaginary modes came out at 0.3 to 4 times the measured value."}, "notes": ["The forces are those of the antiferromagnetic state that was calculated, at 0 K. Heat that the spins carry is left out, and so is their scattering of phonons. That scattering would lower the lattice's part, above all where the spins are disordered. In our test at 300 K, MnF₂, MnO and MnTe, and NiO and Fe₂O₃ with a U, came out at 0.7 to 1.4 times their measured conductivities, but Cr₂O₃ at 3.4 times.", "An element's sites are numbered in the order in which the structure lists them.", "Wavevectors q are in the reciprocal axes of the conventional cell.", "The remaining notes are on the crystal's structure and ground state.", "Without a U, the gap in r²SCAN+rVV10 of a compound with moments on an open d shell can be several times too narrow.", "r²SCAN+rVV10 can choose the wrong magnetic order, or give one to a crystal that really has none."], "caution": "Some of these results are doubtful; see the notes after them.", "values": {"conductivity_W_per_m_K": null}, "structure": {"cell": {"a": 20.244, "b": 6.594, "c": 6.54}, "sites": [["N", "8b", 0.1247, 0.1946, 0], ["H", "4a", 0, 0.0116, 0.0043], ["H", "4a", 0, 0.2136, 0.182], ["H", "8b", 0.0608, 0.4311, 0.93], ["H", "8b", 0.0611, 0.231, 0.7531], ["H", "8b", 0.1293, 0.0405, -0.0137], ["H", "8b", 0.1278, 0.2256, 0.1532], ["Mn", "8b", 0.2101, 0.3426, 0.8643], ["C", "4a", 0, 0.1775, 0.0181], ["C", "8b", 0.0614, 0.2655, 0.9168], ["Se", "8b", 0.184, 0.3026, 0.4881]], "relaxed_in": "r²SCAN+rVV10", "starting_structure": "a measured one from the Crystallography Open Database"}, "ground_state": {"method": "r²SCAN+rVV10", "program": "dft", "energy_above_hull_meV_per_atom": 57, "magnetic_order": "antiferromagnetic"}, "notes_on_the_results": {"notes": ["The conductivity isn't settled, since the calculation gives its phonons a mean width of 64.3% of their frequencies, counting none as over 100%, which is too wide for the method, whose limit is 8%. That width may be the method's error, since the crystal has stiff bonds, with phonons up to 3378 cm⁻¹, and where such bonds swing, as in a molecular ion, this method can overstate four-phonon scattering. Without four-phonon scattering, whose calculated rates are unsure once they are so high, the mean width would be 5.2%. The fitted force constants give no imaginary phonon.", "The solution itself came to 3.95 W/(m K), as a mean over directions. That and the figures below may be far off, and count as no values. In our tests, crystals that were too anharmonic mostly came out at 0.4 to 0.9 times their measured conductivities, but CuI at 4 times. The force constants were fitted to the forces in 70 randomly displaced supercells, with Born charges found by perturbation theory with PBEsol+U, on the crystal as relaxed in that, with a U of 3.9 eV on Mn.", "By direction, the solution came to 1.12 W/(m K) along a, 5.54 along b and 5.19 along c.", "The heat capacity is 2.26 MJ/(m³ K). In displacements as large as classical thermal motion's, the cubic forces are 20% of the harmonic ones. The strongest bonds set that figure, which says little of a loosely held atom. Over all the modes, most of which carry little heat, the phonons' widths are on average 64.3% of their frequencies, and would be 5.2% without four-phonon scattering. Four-phonon collisions make 79% of the scattering of those that carry the heat.", "Half of the heat is carried by phonons below 28 cm⁻¹, and nine tenths below 247, in a spectrum that reaches 3378 and whose widest gap runs from 1636 to 2976. Half is carried by free paths of over 0.48 nm, in modes that hold 0.28% of the heat capacity. Half is carried by phonons that are faster than 1.5 km/s, and half by those that live longer than 0.41 ps. These medians follow whichever modes still carry the heat, so more scattering can raise them. Those figures are of the mean over directions. In the worst one, half of the heat is carried by modes that hold 0.31% of the heat capacity, and the carriers' velocities have a median component that way of 0.78 km/s, and their lifetimes a median of 0.23 ps. In the best, those are 0.11%, 1.2 km/s and 0.48 ps.", "By frequency, in steps of 50 cm⁻¹ from zero, the shares of the heat are 72, 4, 0, 2, 14 and 5%, with 3% above 300. By branch, counted from the lowest at each wavevector, the first 6 carry 46, 20, 6, 0, 2 and 0%, and the other 108 together 25%.", "These are the 8 modes with the largest shares of the heat on this mesh of 150 wavevectors, each with its number of equivalent wavevectors, its frequency, speed and lifetime, and their joint share: branch 1 at q = (0, 0, 1/5), ×2, 15 cm⁻¹, 1.5 km/s, 2.1 ps, 10.9%; branch 1 at q = (0, 1/5, 1/5), ×4, 24 cm⁻¹, 1.9 km/s, 0.86 ps, 10.1%; branch 2 at q = (0, 0, 1/5), ×2, 17 cm⁻¹, 1.8 km/s, 1.0 ps, 7.8%; branch 1 at q = (1/3, 0, 1/5), ×4, 18 cm⁻¹, 1.5 km/s, 0.53 ps, 4.2%; branch 2 at q = (1/3, 0, 1/5), ×4, 25 cm⁻¹, 2.3 km/s, 0.20 ps, 3.8%; branch 3 at q = (0, 1/5, 0), ×2, 36 cm⁻¹, 3.2 km/s, 0.15 ps, 3.5%; branch 1 at q = (1/3, 1/5, 0), ×4, 17 cm⁻¹, 1.5 km/s, 0.40 ps, 3.1%; branch 1 at q = (0, 1/5, 2/5), ×4, 39 cm⁻¹, 1.6 km/s, 0.48 ps, 3.1%. The modes nearest Γ also stand for the longer waves that the mesh misses, so their shares, and those of the lowest frequencies, depend on the mesh. The four-phonon rates are sampled at random, so the lifetime and share of a mode that is scattered mostly that way can be far off.", "It would be 10% higher without four-phonon scattering, the same with one isotope of each element, and the same by relaxation times, which treat every collision as resisting the flow. Tunnelling between modes gives 100% of it, or 3.9 W/(m K), which is left out of the shares of the heat above. In grains of 100 nm, whose walls scatter every phonon, it is 3.95 W/(m K), or 100% as much. That includes 3.9 W/(m K) of tunnelling, which was calculated again with the walls' scattering added to the modes' widths. Of the heat in those grains, tunnelling aside, half is carried below 29 cm⁻¹ and nine tenths below 248, and the lowest three branches carry 72%. With tunnelling, the conductivity within such a grain is 1.12 W/(m K) along a, 5.54 along b and 5.19 along c. Tunnelling isn't calculated again for the mean values without four-phonon scattering and with one isotope of each element, but is held at 3.9 W/(m K).", "By the fitted force constants, the lowest optical mode at Γ is 31 cm⁻¹, with 57% of its kinetic energy on H (19% on H3 and 18% on H4) and 39% on C (36% on C2); and the lowest mode of the waves that double the cell, at the zone-boundary point q = (1, 0, 0), is 8 cm⁻¹, with 55% of its kinetic energy on H (18% on H3 and 17% on H4) and 38% on C (35% on C2). Under 40 cm⁻¹ the fit can be off by tens of cm⁻¹, and can hide a weak instability. A mode can be low because its atoms are heavy, so these shares needn't show which atom is held most loosely.", "At 600 K its phonons are strongly damped. Heat then also shifts their frequencies, which is left out, and can change the value by a third or more. The widths and the four-phonon share may be too high, and the conductivity too low, since the crystal has stiff bonds, with phonons up to 3378 cm⁻¹, and where such bonds swing, as in a molecular ion, this method can overstate four-phonon scattering. Hydrogen's zero-point motion is large, and its effect on the force constants is left out. In our test, r²SCAN gave LiH 1.5 times its measured conductivity, and NaH 3 times a pressed pellet's.", "In its harmonic spectrum, by frozen waves, a mode at Γ or on the zone's boundary is too soft, beside the calculation's noise, to be sure of its frequency or that it's real.", "The remaining notes are on the crystal's structure and ground state.", "A non-collinear magnetic order, of which none was calculated, is likely to be lower."]}, "run_times": {"this_property": ["Drawing of randomly displaced supercells: 5 s on 4 vCPUs (AMD EPYC).", "r²SCAN+rVV10 single point, 74 runs (spin-polarised): from 13 s (114 atoms, 2 k-points) to 67 s (190 atoms, 6 k-points) on 16 vCPUs (AMD EPYC), summing to 35 min.", "PBEsol+U single point (38 atoms, 24 k-points, spin-polarised): 35 s on 4 vCPUs (Intel Xeon).", "PBEsol+U single point (38 atoms, 120 k-points, spin-polarised): 33 s on 16 vCPUs (AMD EPYC).", "PBEsol+U relaxation (38 atoms, 24 k-points, spin-polarised, 7 steps): 26 s on 16 vCPUs (AMD EPYC).", "PBEsol+U single point with band energies, 2 runs (38 atoms, 120 k-points, spin-polarised): 41 s (bands at 11 k-points) and 59 s (bands at 55 k-points) on 16 vCPUs (AMD EPYC).", "PBEsol+U DFPT permittivity and Born charges with their ground state (38 atoms, 24 k-points, further k-points of its own for the field's response, spin-polarised): 58 s on 16 vCPUs (AMD EPYC).", "phono3py and FourPhonon, phonon Boltzmann transport with three-phonon scattering and randomly sampled four-phonon processes, after a fit of force constants to given forces (38 atoms, 150 three-phonon q-points): 13 min on 16 vCPUs (AMD EPYC).", "Together these used 14 vCPU-hours."]}}